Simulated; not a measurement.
{"formula": "NaH", "space_group": "Fm-3m", "property": "surface energy and band edges", "of": {"face": "(1 0 0)", "termination": "NaH, with NaH at 2.40 Å beneath it as cut"}, "method": {"name": "r²SCAN on a slab, with HSE06 for the band edges that are marked so", "program": "dft", "known_error": "In our tests on ten faces, ionisation energies were on average 0.4 eV off in HSE06 and 0.8 in r²SCAN, and up to 1.1 and 1.7 too low (MgO), and seven faces' affinities 0.3 and 0.4 eV off on average, and up to 0.9 and 1.2; the surface energy is untested."}, "notes": ["The band edges are the crystal's own, and leave out the face's states in the gap.", "The cut breaks 17.4 Na–H (2.40 Å) bonds per nm², for the two new faces together.", "The slab is bare and stoichiometric. A learned potential (PET-OMat) chose its cut and starting positions, from which r²SCAN relaxed it, with its middle held. A reconstruction may have been missed.", "The remaining notes are on the crystal's structure and ground state.", "The gap in r²SCAN is typically 20 to 30% too narrow, by our tests."], "caution": "The crystal's structure or ground state is in some doubt; see the notes after the results.", "structure": {"cell": {"a": 4.796}, "sites": [["Na", "4a", 0, 0, 0], ["H", "4b", 0.5, 0.5, 0.5]], "relaxed_in": "r²SCAN", "starting_structure": "a measured one from the Crystallography Open Database", "slab": {"atoms": 20, "thickness_A": 24.0, "surface_cell": {"a": 3.39, "b": 3.39, "gamma": 90.0}}}, "values": {"surface_energy_J_per_m2": 0.25, "ionisation_energy_eV": 4.59, "electron_affinity_eV": 0.19, "ionisation_energy_hse06_eV": 5.0, "electron_affinity_hse06_eV": 0.15, "filled_surface_states_above_valence_top_eV": 0.18, "tensile_surface_stress_averaged_over_directions_N_per_m": 0.5, "outer_atoms_move_out_from_slab_middle_A": {"Na": -0.01, "H": 0.01}}, "ground_state": {"method": "r²SCAN", "program": "dft", "energy_above_hull_meV_per_atom": 0, "magnetic_order": "none"}, "notes_on_the_results": {"notes": ["The remaining notes are on the crystal's structure and ground state.", "Its volume ends 5% smaller than in the measured structure from which it began, which is beyond the usual error."]}, "run_times": {"this_property": ["The learned potential PET-OMat, first guess at the structure, which DFT may not use (2 atoms): 7 s on 4 vCPUs (AMD EPYC).", "The learned potential PET-OMat, screening and relaxations of candidate slabs, 3 runs (at most 128 atoms): from 24 s (1 face) to 37 s (7 faces) on 16 vCPUs (AMD EPYC), summing to 92 s.", "r²SCAN relaxation in a fixed cell, 3 runs (cell with vacuum): from 7 s (14 atoms, 25 k-points, 4 steps) to 13 s (20 atoms, 25 k-points, 2 steps) on 4 vCPUs (Intel Xeon), summing to 31 s.", "r²SCAN relaxation in a fixed cell, 7 runs (cell with vacuum): from 7 s (24 atoms, 20 k-points, 2 steps) to 37 s (60 atoms, 8 k-points, 4 steps) on 16 vCPUs (Intel Xeon), summing to 2.1 min.", "r²SCAN single point, 13 runs: from 4 s (2 atoms, 396 k-points) to 41 s (24 atoms, 30 k-points, cell with vacuum) on 4 vCPUs (Intel Xeon), summing to 2.9 min.", "r²SCAN single point, 7 runs (cell with vacuum): from 9 s (48 atoms, 15 k-points) to 44 s (80 atoms, 10 k-points) on 16 vCPUs, summing to 2.0 min.", "r²SCAN single point with band energies, 5 runs (cell with vacuum): from 6 s (20 atoms, 36 k-points, bands at 28 k-points) to 56 s (80 atoms, 10 k-points, bands at 18 k-points) on 16 vCPUs (Intel Xeon), summing to 2.1 min.", "r²SCAN single point with band energies (2 atoms, 6×6×6 k-mesh, bands at 1 k-point): 7 s on 4 vCPUs (Intel Xeon).", "HSE06 single point with band energies (2 atoms, 6×6×6 k-mesh, bands at 1 k-point): 5 s on 16 vCPUs (AMD EPYC).", "HSE06 single point, 5 runs (cell with vacuum): from 9 s (14 atoms, 16 k-points) to 2.0 min (60 atoms, 6 k-points) on 16 vCPUs (Intel Xeon), summing to 3.4 min.", "Together these used 3.2 vCPU-hours.", "These runs were for 5 cuts of its faces together."]}}